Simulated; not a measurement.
{"formula": "Tl3Y3SnS8", "space_group": "R-3m", "property": "effective masses", "method": {"name": "r²SCAN+rVV10 without spin–orbit coupling or phonons, as the bare bands' conductivity masses, averaged over each edge's carriers at 300 K", "program": "The DFT code and BoltzTraP2 26.3.1"}, "notes": ["A carrier's mass is the harmonic mean over directions.", "The distance to the next band is the least at one k-point, among the states within 0.1 eV of the edge.", "Coordinates of k are in the reciprocal axes of the conventional cell."], "caution": "Some of these results are doubtful; see the notes after them.", "structure": {"cell": {"a": 7.863, "c": 22.67}, "sites": [["Tl", "9d", 0.5, 0, 0.5], ["Y", "9e", 0.5, 0, 0], ["Sn", "3a", 0, 0, 0], ["S", "6c", 0, 0, 0.2672], ["S", "18h", 0.158, 0.842, 0.0644]], "relaxed_in": "r²SCAN+rVV10", "starting_structure": "a calculated one from the Alexandria database"}, "values": {"electron_mass_mₑ": 0.44, "electron_masses_by_direction_mₑ": {"in the ab plane": 0.3, "along c": 15}, "electron_density_of_states_mass_mₑ": 0.86, "effective_density_of_conduction_states_at_300_K_per_cm3": 2e+19, "conduction_bottom_at": "Γ", "distance_to_the_next_conduction_band_eV": 1.64, "hole_mass_mₑ": 0.45, "hole_masses_by_direction_mₑ": {"in the ab plane": 0.9, "along c": 0.23}, "hole_density_of_states_mass_mₑ": 0.56, "effective_density_of_valence_states_at_300_K_per_cm3": 1e+19, "valence_top_at": "zone-boundary point k = (0, 0, 1.5)", "distance_to_the_next_valence_band_eV": 0.67}, "ground_state": {"method": "r²SCAN+rVV10", "program": "dft", "energy_above_hull_meV_per_atom": 37, "magnetic_order": "none"}, "notes_on_the_results": {"notes": ["The gap of these bands, 0.23 eV, is well under HSE06's with spin–orbit coupling, 0.67, so a light band's mass is probably too light.", "The remaining notes are on the crystal's structure and ground state.", "In r²SCAN+rVV10, a gap as narrow as this crystal's is often half the real one, or less."], "on_the_method": {"known_error": "These bands' gap is far from HSE06's, which our tests don't cover, and a light band's mass can then be off by a factor of two or more."}}, "run_times": {"this_property": ["r²SCAN+rVV10 single point with band energies, 6 runs (15 atoms, 4×4×4 k-mesh): from 13 s (bands at 24 k-points) to 30 s (bands at 320 k-points) on 16 vCPUs (Intel Xeon), summing to 2.0 min.", "BoltzTraP2, band interpolation and Boltzmann transport (15 atoms, 2 bands, 233 irreducible k-points): 8 s on 4 vCPUs (Intel Xeon).", "Together these used 33 vCPU-minutes."]}}